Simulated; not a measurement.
{"formula": "Ag3VO4", "space_group": "C2/c", "property": "surface energy and band edges", "of": {"face": "(3 1 -2)", "termination": "O, with 2 O at 1.31 Å beneath it as cut"}, "method": {"name": "r²SCAN on a slab, with HSE06 for the band edges that are marked so", "program": "dft", "known_error": "In our tests on ten faces, ionisation energies were on average 0.4 eV off in HSE06 and 0.8 in r²SCAN, and up to 1.1 and 1.7 too low (MgO), and seven faces' affinities 0.3 and 0.4 eV off on average, and up to 0.9 and 1.2; the surface energy is untested."}, "notes": ["The cut isn't flat, but goes round some atoms.", "The cut breaks 14.2 Ag–O (2.16 to 2.53 Å) bonds per nm², besides 8.3 Ag–Ag (2.88 to 3.19 Å) contacts, for the two new faces together.", "The slab is bare and stoichiometric. A learned potential (PET-OMat) chose its cut and starting positions, from which r²SCAN relaxed it, with its middle held. A reconstruction may have been missed.", "The remaining notes are on the crystal's structure and ground state.", "r²SCAN puts Cu's and Ag's filled d levels too high, so such a compound's gap is typically 0.8 to 1.5 eV too narrow, and can close."], "caution": "Some of these results are doubtful; see the notes after them.", "values": {"surface_energy_J_per_m2": 0.45, "ionisation_energy_eV": 5.55, "electron_affinity_eV": 4.39, "ionisation_energy_hse06_eV": 6.13, "electron_affinity_hse06_eV": 4.09, "gap_at_face_eV": 1.16, "tensile_surface_stress_averaged_over_directions_N_per_m": 1.0, "outer_atoms_move_out_from_slab_middle_A": {"O": -0.83}}, "structure": {"cell": {"a": 10.083, "b": 4.986, "c": 10.202, "beta": 115.64}, "sites": [["Ag", "4a", 0, 0, 0], ["Ag", "8f", 0.2378, 0.4528, 0.0945], ["V", "4e", 0, 0.5358, 0.25], ["O", "8f", 0.0931, 0.3329, 0.3979], ["O", "8f", 0.1207, 0.2653, 0.7127]], "relaxed_in": "r²SCAN", "starting_structure": "a measured one from the Crystallography Open Database", "slab": {"atoms": 96, "thickness_A": 16.4, "surface_cell": {"a": 9.02, "b": 9.55, "gamma": 100.4}}}, "ground_state": {"method": "r²SCAN", "program": "dft", "energy_above_hull_meV_per_atom": 0, "magnetic_order": "none"}, "notes_on_the_results": {"notes": ["Relaxing moves O atoms by up to 1.6 Å, so the values are of a face that has rearranged, and may no longer end as it was cut."]}, "run_times": {"this_property": ["The learned potential PET-OMat, first guess at the structure, which DFT may not use (16 atoms): 11 s on 4 vCPUs (AMD EPYC).", "The learned potential PET-OMat, screening and relaxations of candidate slabs, 3 runs (at most 128 atoms): from 2.4 min (1 face) to 13 min (16 faces) on 16 vCPUs (AMD EPYC), summing to 19 min.", "r²SCAN relaxation in a fixed cell, 6 runs (cell with vacuum): from 34 s (64 atoms, 4 k-points, 5 steps) to 5.3 min (112 atoms, 16 k-points, 3 steps) on 16 vCPUs (AMD EPYC), summing to 15 min.", "r²SCAN relaxation in a fixed cell (176 atoms, 16 k-points, cell with vacuum, 9 steps): 14 min on 32 vCPUs (AMD EPYC).", "r²SCAN single point, 14 runs: from 12 s (32 atoms, 36 k-points) to 14 min (176 atoms, 22 k-points, cell with vacuum) on 16 vCPUs (AMD EPYC), summing to 62 min.", "r²SCAN single point, 2 runs (16 atoms): 14 s (75 k-points) and 21 s (81 k-points) on 4 vCPUs (AMD EPYC).", "r²SCAN single point with band energies, 2 runs (bands at 14 k-points, cell with vacuum): 90 s (96 atoms, 9 k-points) and 3.6 min (160 atoms, 6 k-points) on 16 vCPUs (AMD EPYC).", "r²SCAN single point with band energies, 2 runs (16 atoms, bands at 1 k-point): 12 s (50 k-points) and 14 s (64 k-points) on 4 vCPUs (AMD EPYC).", "HSE06 single point with band energies (16 atoms, 64 k-points, bands at 3 k-points): 34 s on 16 vCPUs (AMD EPYC).", "HSE06 single point, 2 runs (4 k-points, cell with vacuum): 2.2 min (64 atoms) and 4.4 min (96 atoms) on 16 vCPUs (AMD EPYC).", "Together these used 36 vCPU-hours.", "These runs were for 4 cuts of its faces together."]}}